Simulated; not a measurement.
{"formula": "Ta2Se3", "space_group": "P2_1/m", "property": "Bader charges", "method": {"name": "r²SCAN, with Bader's analysis of the density", "program": "our DFT code", "known_error": "In our tests on over 100 crystals, our DFT code's and VASP's mean charges of an element differed by 0.01 e in the median, and by about 0.3 e at most, in perchlorates, where our DFT code's match a calculation with all the electrons."}, "notes": ["Sites are numbered by element in the order of the structure's list, and are given only where an element's atoms differ by 0.05 e or more.", "A Bader charge is not an oxidation state: in a salt it's usually smaller, and in an alloy it also counts how the atoms share the space.", "Our own script averages the atoms' charges, and gives any maximum of the density on a bond between two like atoms of a non-metal or metalloid to those atoms.", "Electrons between the atoms, as in an electride, count as an atom's unless the density has a maximum there.", "The values leave out spin–orbit coupling.", "The remaining notes are on the crystal's structure and ground state.", "A real form can lie above another if it is made at high pressure or temperature. DFT can also misrank two forms, as r²SCAN puts rutile above anatase, and hcp Co above bcc."], "caution": "The crystal's structure or ground state is in some doubt; see the notes after the results.", "values": {"mean_charges_e": {"Ta": 1.39, "Se": -0.92}, "charges_of_unlike_sites_e": {"Ta1": 1.46, "Ta2": 1.31, "Se1": -0.9, "Se2": -0.84, "Se3": -1.04}, "mean_basin_volumes_Å3": {"Ta": 14.6, "Se": 24.2}}, "structure": {"cell": {"a": 6.608, "b": 3.426, "c": 9.281, "beta": 104.53}, "sites": [["Ta", "2e", 0.114, 0.25, 0.1331], ["Ta", "2e", 0.3245, 0.25, 0.5008], ["Se", "2e", 0.525, 0.25, 0.2953], ["Se", "2e", 0.7289, 0.25, 0.0125], ["Se", "2e", 0.9667, 0.25, 0.6579]], "relaxed_in": "r²SCAN", "starting_structure": "a calculated one from the Materials Project"}, "ground_state": {"method": "r²SCAN", "program": "our DFT code", "energy_above_hull_meV_per_atom": 19, "magnetic_order": "none"}, "notes_on_the_results": {"notes": ["The remaining notes are on the crystal's structure and ground state.", "Another structure of this formula, one built by analogy with a form of Nb₂Te₃, in space group C2/m, lies 6 meV per atom below the crystal."]}, "run_times": {"this_property": ["Our DFT code, r²SCAN single point with Bader charges (10 atoms, 440 k-points): 13 s on 16 vCPUs (AMD EPYC)."]}}